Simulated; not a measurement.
{"formula": "BiPdIrO6", "space_group": "P4_2nm", "property": "Mössbauer parameters", "of": {"nucleus": "193Ir"}, "method": {"name": "r²SCAN", "program": "dft", "known_error": "These runs use the DFT code's usual PAW data, as the ground state did."}, "notes": ["The hyperfine field rests on the calculated magnetic order, leaves out its orbital and dipolar parts, which can be as large, and isn't given as a value. It has hardly been tested at this nucleus, and may be several times off.", "Spin–orbit coupling is left out, which can move the gradients at and beside Bi and Ir. In our tests it moved some heavy elements' by next to nothing, and Bi's in Bi₂Se₃ by over half.", "The gradients are those of the magnetic state, whose order, uneven filling of the orbitals or slight distortion can give a site a gradient or an asymmetry that the structure's symmetry forbids.", "The gradient at Ir depends on how its open d shell is filled, which spin–orbit coupling, left out here, can change. In our tests on four salts of Fe with nearly degenerate d orbitals, the splittings were mostly 1.6 to 3 times too large.", "Where the asymmetry is near 1, the signs and Vzz's axis say little.", "The remaining notes are on the crystal's structure and ground state.", "Without a U, r²SCAN can turn an insulating oxide or halide with moments into a metal.", "The magnetic orders were compared without spin–orbit coupling, which is strong on Ir, and can change which is lowest.", "r²SCAN can give a metal moments that are too large, or that the real one lacks, and can choose the wrong order."], "caution": "The crystal's structure or ground state is in some doubt; see the notes after the results.", "structure": {"cell": {"a": 4.72, "c": 9.807}, "sites": [["Bi", "2a", 0, 0, 0], ["Pd", "2a", 0, 0, 0.3314], ["Ir", "2a", 0, 0, 0.6694], ["O", "4c", 0.1773, 0.1773, 0.5035], ["O", "4c", 0.1948, 0.1948, 0.8233], ["O", "4c", 0.2103, 0.2103, 0.1736]], "relaxed_in": "r²SCAN", "starting_structure": "a calculated one from the Alexandria database"}, "values": {"sites": {"Ir": {"isomer_shift_mm_per_s": -0.56, "quadrupole_splitting_mm_per_s": 3.84, "Vzz_1e21_V_per_m2": 22.5, "asymmetry": 0.83, "Vzz_axis": "at right angles to c", "contact_hyperfine_field_T": null}}}, "ground_state": {"method": "r²SCAN", "program": "dft", "energy_above_hull_meV_per_atom": 94, "magnetic_order": "ferromagnetic", "kind_of_order_is_decided_in_this_method": false}, "notes_on_the_results": {"notes": ["The parameters are for atoms at rest. Velocities are for the γ ray of 73 keV. The splitting has the sign of eQVzz, for the ground level's tabulated quadrupole moment Q of +751 mb (Stone, IAEA, INDC(NDS)-0833, 2021).", "At Ir the calculation gives a contact hyperfine field of −33.5 T, counted as positive along the crystal's net spin moment.", "By Löwdin's projections in the DFT code, Ir's d orbitals hold 6.85 electrons, and dxy + dx²−y² − (dxz + dyz)/2 − dz² is −0.05, with z along the axis of Vzz. These counts move charge from anions to cations, so they compare only between sites with like neighbours, and to about 0.03 electron. A positive imbalance makes Vzz more positive, but uneven p orbitals, which aren't counted, often outweigh it.", "The isomer shift is against Ir metal, from the density at the nucleus by a straight line that is fitted to the measured shifts of 7 sites. So few sites make the known error itself unsure, and five of them are complex ions, which we calculated in salts of our own choice.", "The remaining notes are on the crystal's structure and ground state.", "The magnetic order is undecided, since the lowest states are too close to rank with confidence."]}, "run_times": {"this_property": ["r²SCAN single point with electric field gradients (18 atoms, 968 k-points, spin-polarised): 2.5 min on 16 vCPUs (Intel Xeon).", "r²SCAN single point with electric field gradients on a coarser k-mesh as a check (18 atoms, 432 k-points, spin-polarised): 4.0 min on 4 vCPUs (Intel Xeon).", "r²SCAN single point (18 atoms, 512 k-points, spin-polarised): 82 s on 16 vCPUs (Intel Xeon).", "Together these used 77 vCPU-minutes."]}}